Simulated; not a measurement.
{"formula": "Hf2ON2", "space_group": "P1", "property": "band gap under pressure", "method": {"name": "r²SCAN, from cells of slightly less and more volume with the shape and atoms relaxed, at 0 K", "program": "dft", "known_error": "In our tests of r²SCAN on nine mostly stiff crystals without moments, the gap's dE/d ln V was on average 1.0 eV from the measured one and its dE/dP 7 meV per GPa, though a soft crystal's error per GPa can be many times that."}, "notes": ["The slopes leave out spin–orbit coupling, which can change them.", "The remaining notes are on the crystal's structure and ground state.", "The gap in r²SCAN is typically 20 to 30% too narrow, by our tests."], "values": {"gap_slope_with_pressure_meV_per_GPa": -5.6, "gap_slope_with_log_volume_eV": 1.26, "least_direct_gap_slope_with_log_volume_eV": 1.0, "hydrostatic_bulk_modulus_GPa": 225}, "structure": {"cell": {"a": 8.683, "b": 8.696, "c": 8.703, "alpha": 109.38, "beta": 109.34, "gamma": 109.37}, "sites": [["Hf", "1a", 0, 0, 0], ["Hf", "1a", 0.0035, 0.5029, 0.5039], ["Hf", "1a", 0.0386, 0.246, 0.7152], ["Hf", "1a", 0.21, 0.4502, 0.1687], ["Hf", "1a", 0.2332, 0.207, 0.4562], ["Hf", "1a", 0.2642, 0.7167, 0.9691], ["Hf", "1a", 0.2879, 0.9674, 0.7485], ["Hf", "1a", 0.475, 0.1904, 0.22], ["Hf", "1a", 0.4995, 0.4261, 0.9334], ["Hf", "1a", 0.505, 0.9328, 0.4344], ["Hf", "1a", 0.5365, 0.7575, 0.7179], ["Hf", "1a", 0.7178, 0.4742, 0.6843], ["Hf", "1a", 0.7452, 0.2197, 0.9574], ["Hf", "1a", 0.7624, 0.717, 0.4681], ["Hf", "1a", 0.7809, 0.9653, 0.2592], ["Hf", "1a", 0.9566, 0.686, 0.2146], ["O", "1a", 0.1987, 0.9378, 0.9507], ["O", "1a", 0.2172, 0.7242, 0.2087], ["O", "1a", 0.4714, 0.6713, 0.4339], ["O", "1a", 0.4772, 0.4851, 0.6981], ["O", "1a", 0.4902, 0.1814, 0.4843], ["O", "1a", 0.736, 0.9758, 0.001], ["O", "1a", 0.9803, 0.4848, 0.7438], ["O", "1a", 0.9907, 0.4447, 0.2402], ["N", "1a", 0.0108, 0.252, 0.454], ["N", "1a", 0.0243, 0.7604, 0.4989], ["N", "1a", 0.0244, 0.9423, 0.2254], ["N", "1a", 0.2388, 0.1707, 0.6915], ["N", "1a", 0.2699, 0.2654, 0.2423], ["N", "1a", 0.2894, 0.7023, 0.7342], ["N", "1a", 0.2945, 0.4906, 0.9791], ["N", "1a", 0.5153, 0.9892, 0.6949], ["N", "1a", 0.5183, 0.9548, 0.1928], ["N", "1a", 0.5222, 0.2261, 0.0124], ["N", "1a", 0.702, 0.6805, 0.1949], ["N", "1a", 0.7207, 0.4415, 0.4269], ["N", "1a", 0.7636, 0.4537, 0.9298], ["N", "1a", 0.7805, 0.9877, 0.5145], ["N", "1a", 0.7932, 0.7495, 0.7421], ["N", "1a", 0.9756, 0.2032, 0.9241]], "relaxed_in": "r²SCAN", "starting_structure": "a calculated one from the Materials Project"}, "ground_state": {"method": "r²SCAN", "program": "dft", "energy_above_hull_meV_per_atom": 0, "band_gap_eV": 2.46, "band_gap_with_spin_orbit_eV": 2.45, "magnetic_order": "none"}, "notes_on_the_results": {"notes": ["With 2% less and more volume (steps of 0.02 in ln V), and the shape and atoms relaxed, the pressure changes by +4.69 and −4.30 GPa, which is a bulk modulus of 225 GPa. Each 1% of volume changes a by 0.34%, b by 0.32% and c by 0.33%, and the angles too.", "The r²SCAN gap changes by −26 meV when squeezed and by +25 meV when stretched, so dE/d ln V is 1.26 eV and dE/dP is −5.6 meV per GPa.", "The least direct gap changes by −21 meV when squeezed and by +19 meV when stretched, so its dE/d ln V is 1.00 eV and its dE/dP is −4.5 meV per GPa."]}, "run_times": {"this_property": ["r²SCAN relaxation in a fixed cell, 9 runs (40 atoms, 96 k-points): from 84 s (3 steps) to 10 min (5 steps) on 16 vCPUs, summing to 51 min.", "r²SCAN single point with band energies, 3 runs (40 atoms, 3×3×3 k-mesh, bands at 54 k-points): 37 to 88 s each on 16 vCPUs, summing to 3.1 min.", "Together these used 14 vCPU-hours."]}}